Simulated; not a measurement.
{"formula": "BaZn3ScGaO7", "space_group": "P6_3mc", "property": "lattice thermal conductivity", "of": {"temperature_K": 300}, "method": {"name": "harmonic phonons by finite displacements in r²SCAN", "program": "Our DFT code for the forces and phonopy 4.13 for the interpolation, with our own scripts for the force constants and sums", "known_error": "In our tests of r²SCAN, 11 of 136 crystals with a measured structure had an imaginary mode, and in 7 crystals whose lowest mode was at 20i to 73i cm⁻¹, VASP's lay within 9 cm⁻¹ of it."}, "notes": ["The remaining notes are on the crystal's structure and ground state.", "The gap in r²SCAN is typically 20 to 30% too narrow, by our tests."], "caution": "Some of these results are doubtful; see the notes after them.", "values": {"conductivity_W_per_m_K": null}, "structure": {"cell": {"a": 6.202, "c": 10.073}, "sites": [["Ba", "2b", "1/3", "2/3", 0], ["Zn", "6c", 0.1728, 0.8272, 0.3207], ["Sc", "2b", "1/3", "2/3", 0.6404], ["Ga", "2a", 0, 0, 0.0717], ["O", "2a", 0, 0, 0.2556], ["O", "6c", 0.1643, 0.8357, 0.5156], ["O", "6c", 0.4916, 0.5084, 0.757]], "relaxed_in": "r²SCAN", "starting_structure": "a calculated one from the Materials Project"}, "ground_state": {"method": "r²SCAN", "program": "our DFT code", "energy_above_hull_meV_per_atom": 0, "magnetic_order": "none"}, "notes_on_the_results": {"notes": ["No conductivity was calculated, since the Boltzmann equation needs every phonon to be real.", "There are imaginary modes at 1 of the 4 wavevectors that were calculated. The lowest calculated mode is 61i cm⁻¹ at M. It has 98% of its kinetic energy on O. O moves furthest. So the crystal would distort at 0 K, unless zero-point motion prevents it. Heat can make such a structure stable, which harmonic phonons can't show."]}, "run_times": {"this_property": ["Our DFT code, r²SCAN single point (26 atoms, 144 k-points): 48 s on 4 vCPUs (AMD EPYC).", "Our DFT code, r²SCAN single point, 76 runs: from 22 s (26 atoms, 144 k-points) to 2.0 min (52 atoms, 72 k-points) on 16 vCPUs, summing to 89 min.", "Our DFT code, r²SCAN DFPT permittivity and Born charges with their ground state (26 atoms, 75 k-points, further k-points of its own for the field's response): 32 s on 16 vCPUs (AMD EPYC).", "phonopy, phonon spectrum and thermal properties from given force constants (26 atoms): 4 s on 4 vCPUs (AMD EPYC).", "phonopy, phonon density of states from given force constants (26 atoms): 3 s on 4 vCPUs (AMD EPYC).", "Together these used 24 vCPU-hours."]}}